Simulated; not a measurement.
{"formula": "LaScMoO6", "space_group": "P312", "property": "dielectric response", "method": {"name": "r²SCAN perturbation theory, at 0 K", "program": "dft", "known_error": "In our tests against measurements, in r²SCAN, electronic permittivities under 5, in transition metals' compounds, were typically 10% off (4 crystals), and static ones over 40 were from 6 to 130% too high, the largest worst (8, mostly measured at room temperature)."}, "notes": ["The indices and the reflectance, at normal incidence, hold well below the gap and above the vibrations, and the polarisability is by Clausius and Mossotti's relation. A single permittivity is a mean over directions, and the single index and the reflectance follow from the mean electronic permittivity. The principal indices are listed lowest first, and the birefringence is their spread.", "Tensors have x along a and y in the plane of a and b, and a Born tensor is that of the atom at its site's listed position, with a row for each direction of the field.", "The listed frequencies are harmonic, at Γ and transverse, with each degenerate set given once. Stability away from Γ wasn't calculated.", "The static permittivity is for a cell that keeps its shape, so it leaves out any part from a piezoelectric strain.", "The remaining notes are on the crystal's structure and ground state.", "The gap in r²SCAN is typically 20 to 30% too narrow, by our tests."], "structure": {"cell": {"a": 5.301, "c": 5.112}, "sites": [["La", "1a", 0, 0, 0], ["Sc", "1d", "1/3", "2/3", 0.5], ["Mo", "1f", "2/3", "1/3", 0.5], ["O", "6l", 0.3808, 0.0236, 0.7123]], "relaxed_in": "r²SCAN", "starting_structure": "a calculated one from the Alexandria database"}, "values": {"static_permittivity": 43.8, "electronic_permittivity": 4.76, "ionic_permittivity": 39.1, "refractive_index": 2.18, "principal_refractive_indices": [2.079, 2.23, 2.23], "birefringence": 0.15, "reflectance_below_the_gap": 0.138, "electronic_polarisability_Å3_per_formula_unit": 16.5, "static_permittivity_tensor": [[34.9, 0, 0], [0, 34.9, 0], [0, 0, 61.5]], "electronic_permittivity_tensor": [[4.97, 0, 0], [0, 4.97, 0], [0, 0, 4.32]], "born_charges_e": [{"site": "La", "mean": 4.89, "tensor": [[4.51, 0, 0], [0, 4.51, 0], [0, 0, 5.66]]}, {"site": "Sc", "mean": 3.74, "tensor": [[4.75, 0, 0], [0, 4.75, 0], [0, 0, 1.72]]}, {"site": "Mo", "mean": 7.45, "tensor": [[8.04, 0, 0], [0, 8.04, 0], [0, 0, 6.28]]}, {"site": "O", "mean": -2.68, "tensor": [[-2.27, -0.56, 1.16], [-0.6, -3.5, 0.67], [1.16, 0.74, -2.28]]}], "infrared_active_frequencies_cm-1": [66, 109, 118, 198, 255, 272, 354, 389, 450, 453, 508, 515, 581], "permittivity_that_each_adds": [16.6, 0.72, 9.25, 0.47, 0.47, 5.91, 0.31, 2.74, 1.05, 0.2, 0.14, 1.1, 0.12], "other_optical_frequencies_cm-1": [317, 601, 769], "highest_polar_longitudinal_frequency_cm-1": 737}, "ground_state": {"method": "r²SCAN", "program": "dft", "energy_above_hull_meV_per_atom": 66, "magnetic_order": "none"}, "notes_on_the_results": {"notes": ["Of the 39.1 that the ions add to the mean permittivity, 16.6 comes from the vibration at 66 cm⁻¹ (kinetic energy 51% Sc, 21% La, 17% O and 12% Mo), 9.25 from that at 118 cm⁻¹ (61% La and 24% O) and 5.91 from that at 272 cm⁻¹ (62% O, 21% Sc and 15% Mo). The polar vibrations' mean frequency, weighted by what each adds and taken over inverse squares, is 92 cm⁻¹.", "The lowest optical vibration's kinetic energy is 51% Sc, 21% La, 17% O and 12% Mo, and the highest one's 100% O."]}, "run_times": {"this_property": ["r²SCAN DFPT Γ-point phonons, permittivity and Born charges with their ground state (9 atoms, 150 k-points, further k-points of its own for the field's response): 31 s on 16 vCPUs (Intel Xeon)."]}}